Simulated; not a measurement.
{"formula": "Ba5Ga2Sb", "space_group": "I4/mcm", "property": "magnetic moments under pressure", "method": {"name": "r²SCAN, from cells of slightly less and more volume with the shape and atoms relaxed, at 0 K", "program": "dft", "known_error": "In our tests of r²SCAN on three strongly magnetic metals, the net moment's fall with pressure was within 12% of the measured one in two of them, but three times too small in YFe₂, and in 29 crystals whose d ln m/d ln V was 1 or more, another meta-GGA found no magnetic order in half, and typically differed by a factor of two in the rest."}, "notes": ["The values leave out spin–orbit coupling."], "caution": "The crystal's structure or ground state is in some doubt; see the notes after the results.", "structure": {"cell": {"a": 8.947, "c": 16.24}, "sites": [["Ba", "4c", 0, 0, 0], ["Ba", "16l", 0.1781, 0.6781, 0.1434], ["Ga", "8h", 0.3983, 0.8983, 0], ["Sb", "4a", 0, 0, 0.25]], "relaxed_in": "r²SCAN", "starting_structure": "a calculated one from the Alexandria database"}, "values": {"log_moment_slope_with_log_volume": 0.58, "hydrostatic_bulk_modulus_GPa": 23.0}, "ground_state": {"method": "r²SCAN", "program": "dft", "energy_above_hull_meV_per_atom": 0, "magnetic_order": "ferromagnetic", "kind_of_order_is_decided_in_this_method": false}, "notes_on_the_results": {"notes": ["With 2% less and more volume (steps of 0.02 in ln V), and the shape and atoms relaxed, in the same magnetic order, the pressure changes by +0.48 and −0.44 GPa, which is a bulk modulus of 23.0 GPa. Each 1% of volume changes a by 0.25% and c by 0.51%.", "The integral of the spin density's size, which is 0.29 μB per atom, changes by −1.09% when squeezed and by +1.22% when stretched, so d ln m/d ln V is 0.58. The net moment changes by −0.021 and +0.024 μB per formula unit.", "The remaining notes are on the crystal's structure and ground state.", "The magnetic order is undecided, since the lowest states are too close to rank with confidence. DFT often gives a metal weak moments that the real one lacks, so this one's may not be real."]}, "run_times": {"this_property": ["r²SCAN relaxation in a fixed cell, 7 runs (16 atoms, 147 k-points, spin-polarised): from 43 s (1 step) to 1.7 min (3 steps) on 16 vCPUs (Intel Xeon), summing to 7.1 min."]}}